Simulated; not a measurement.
{"series": "Core levels after a step on several surfaces: first TaCl₅ binds at X–H and loses Cl as HCl; and in this step H₂O replaces the grafted group's Cl with OH, releasing HCl", "what_changes": "the surface", "about": "These values are gathered from the members' own records, and the series may have further members that aren't given here. A pair of members is compared in the methods that have both. The methods disagree on it if two put it in opposite orders, each by more than any stated margin, and it's otherwise too close to tell if one is within that margin. Signs are counted likewise. A percentage is null where the mean size is within the margin. Agreement between methods doesn't show that they're right.", "quantities": [{"quantity": "Ta 4f7/2 binding energy from the clean face's vacuum level, in eV", "methods_and_checks": ["Plane-wave PAW DFT in VASP 6.6.1, as the difference of total energies with and without a core hole, corrected on a surface for the hole's periodic images. Each functional takes the same structure, which r²SCAN+rVV10 in our DFT code relaxed, mostly from a learned potential's proposal. Each element's binding energies are tied to one measured line, so the functionals' agreement on their size shows little, and it's their changes between members that test them. The runs have a frozen core, and on our test molecules r²SCAN's 2p shifts of Al, Si, P and S were on average 6 to 7% larger than all-electron PySCF's, by up to 0.6 eV, and some metals' were off by as large a share or more. A small shift whose initial- and final-state parts nearly cancel can be off by a larger one. A member with unlike atoms of an element gives the sort that its note names. Unless the quantity names an element, that atom can be of another element from one member to the next, as the one that binds comes first. Outside metals each face has its own zero, its vacuum level, so a change of binding energy between faces includes that of their potentials, and spectra wouldn't show it as it stands. Members can differ in their site and coverage, and their own records have the known errors."], "members": [{"member": "amorphous InGaZnO₄ with 6.9 OH per nm²", "note": "4f7/2 of Ta in Cl3HOTa, bonded to O and 3 Cl, and to 2 O of the surface; its own record has a doubt; its sort is unchecked against measurements. Its energy was slow to settle, probably as electrons drifted into a level that the hole pulls down, so every functional's value may include some or all of that transfer.", "r²SCAN": 31.78, "HSE06": 31.88, "PBEsol": 31.1}, {"member": "α-cristobalite SiO₂(101) with 4.9 single silanols per nm²", "note": "4f7/2 of Ta in Cl3HOTa, bonded to O and 3 Cl, and to 2 O of the surface; its own record has a doubt; its sort is unchecked against measurements", "r²SCAN": 33.23, "HSE06": 33.3, "PBEsol": 32.58}], "agreement": {"margin": 0.1, "all methods": {"on_each_member's_sign": {"agree": 2, "disagree": 0}, "on_each_pair's_order": {"agree": 1, "disagree": 0}}, "HSE06 against r²SCAN": {"on_each_member's_sign": {"agree": 2, "disagree": 0}, "on_each_pair's_order": {"agree": 1, "disagree": 0}, "mean_difference": 0.085, "mean_absolute_difference_as_percent_of_the_mean_size": 0.3, "mean_absolute_difference_in_changes_between_members_as_percent_of_their_mean_size": 2.1}, "PBEsol against r²SCAN": {"on_each_member's_sign": {"agree": 2, "disagree": 0}, "on_each_pair's_order": {"agree": 1, "disagree": 0}, "mean_difference": -0.665, "mean_absolute_difference_as_percent_of_the_mean_size": 2.0, "mean_absolute_difference_in_changes_between_members_as_percent_of_their_mean_size": 2.1}}}, {"quantity": "Cl 2p3/2 binding energy from the clean face's vacuum level, in eV", "methods_and_checks": ["Plane-wave PAW DFT in VASP 6.6.1, as the difference of total energies with and without a core hole, corrected on a surface for the hole's periodic images. Each functional takes the same structure, which r²SCAN+rVV10 in our DFT code relaxed, mostly from a learned potential's proposal. Each element's binding energies are tied to one measured line, so the functionals' agreement on their size shows little, and it's their changes between members that test them. The runs have a frozen core, and on our test molecules r²SCAN's 2p shifts of Al, Si, P and S were on average 6 to 7% larger than all-electron PySCF's, by up to 0.6 eV, and some metals' were off by as large a share or more. A small shift whose initial- and final-state parts nearly cancel can be off by a larger one. A member with unlike atoms of an element gives the sort that its note names. Unless the quantity names an element, that atom can be of another element from one member to the next, as the one that binds comes first. Outside metals each face has its own zero, its vacuum level, so a change of binding energy between faces includes that of their potentials, and spectra wouldn't show it as it stands. Members can differ in their site and coverage, and their own records have the known errors."], "members": [{"member": "amorphous InGaZnO₄ with 6.9 OH per nm²", "note": "2p3/2 of Cl in Cl3HOTa, bonded to Ta; the mean of 2 at 203.56 and 1 at 204.04 in r²SCAN; its own record has a doubt; its sort is unchecked against measurements", "r²SCAN": 203.72, "HSE06": 203.79, "PBEsol": 203.69}, {"member": "α-cristobalite SiO₂(101) with 4.9 single silanols per nm²", "note": "2p3/2 of Cl in Cl3HOTa, bonded to Ta; the mean of 2 at 204.75 and 1 at 205.50 in r²SCAN; its own record has a doubt; its sort is unchecked against measurements", "r²SCAN": 205.0, "HSE06": 205.06, "PBEsol": 204.99}], "agreement": {"margin": 0.1, "all methods": {"on_each_member's_sign": {"agree": 2, "disagree": 0}, "on_each_pair's_order": {"agree": 1, "disagree": 0}}, "HSE06 against r²SCAN": {"on_each_member's_sign": {"agree": 2, "disagree": 0}, "on_each_pair's_order": {"agree": 1, "disagree": 0}, "mean_difference": 0.065, "mean_absolute_difference_as_percent_of_the_mean_size": 0.0, "mean_absolute_difference_in_changes_between_members_as_percent_of_their_mean_size": 0.8}, "PBEsol against r²SCAN": {"on_each_member's_sign": {"agree": 2, "disagree": 0}, "on_each_pair's_order": {"agree": 1, "disagree": 0}, "mean_difference": -0.02, "mean_absolute_difference_as_percent_of_the_mean_size": 0.0, "mean_absolute_difference_in_changes_between_members_as_percent_of_their_mean_size": 1.6}}}, {"quantity": "O 1s binding energy from the clean face's vacuum level, in eV", "methods_and_checks": ["Plane-wave PAW DFT in VASP 6.6.1, as the difference of total energies with and without a core hole, corrected on a surface for the hole's periodic images. Each functional takes the same structure, which r²SCAN+rVV10 in our DFT code relaxed, mostly from a learned potential's proposal. Each element's binding energies are tied to one measured line, so the functionals' agreement on their size shows little, and it's their changes between members that test them. The runs have a frozen core, and on our test molecules r²SCAN's 2p shifts of Al, Si, P and S were on average 6 to 7% larger than all-electron PySCF's, by up to 0.6 eV, and some metals' were off by as large a share or more. A small shift whose initial- and final-state parts nearly cancel can be off by a larger one. A member with unlike atoms of an element gives the sort that its note names. Unless the quantity names an element, that atom can be of another element from one member to the next, as the one that binds comes first. Outside metals each face has its own zero, its vacuum level, so a change of binding energy between faces includes that of their potentials, and spectra wouldn't show it as it stands. Members can differ in their site and coverage, and their own records have the known errors."], "members": [{"member": "amorphous InGaZnO₄ with 6.9 OH per nm²", "note": "1s of O in Cl3HOTa, bonded to H and Ta; its own record has a doubt; its sort is unchecked against measurements", "r²SCAN": 536.99, "HSE06": 537.03, "PBEsol": 536.92}, {"member": "α-cristobalite SiO₂(101) with 4.9 single silanols per nm²", "note": "1s of O in Cl3HOTa, bonded to H and Ta; its own record has a doubt; its sort is unchecked against measurements", "r²SCAN": 538.27, "HSE06": 538.26, "PBEsol": 538.24}], "agreement": {"margin": 0.1, "all methods": {"on_each_member's_sign": {"agree": 2, "disagree": 0}, "on_each_pair's_order": {"agree": 1, "disagree": 0}}, "HSE06 against r²SCAN": {"on_each_member's_sign": {"agree": 2, "disagree": 0}, "on_each_pair's_order": {"agree": 1, "disagree": 0}, "mean_difference": 0.015, "mean_absolute_difference_as_percent_of_the_mean_size": 0.0, "mean_absolute_difference_in_changes_between_members_as_percent_of_their_mean_size": 3.9}, "PBEsol against r²SCAN": {"on_each_member's_sign": {"agree": 2, "disagree": 0}, "on_each_pair's_order": {"agree": 1, "disagree": 0}, "mean_difference": -0.05, "mean_absolute_difference_as_percent_of_the_mean_size": 0.0, "mean_absolute_difference_in_changes_between_members_as_percent_of_their_mean_size": 3.1}}}, {"quantity": "shift from the substrate's own line, of a surface atom that the species has changed, in eV", "methods_and_checks": ["Plane-wave PAW DFT in VASP 6.6.1, as the difference of total energies with and without a core hole, corrected on a surface for the hole's periodic images. Each functional takes the same structure, which r²SCAN+rVV10 in our DFT code relaxed, mostly from a learned potential's proposal. Each element's binding energies are tied to one measured line, so the functionals' agreement on their size shows little, and it's their changes between members that test them. The runs have a frozen core, and on our test molecules r²SCAN's 2p shifts of Al, Si, P and S were on average 6 to 7% larger than all-electron PySCF's, by up to 0.6 eV, and some metals' were off by as large a share or more. A small shift whose initial- and final-state parts nearly cancel can be off by a larger one. A member with unlike atoms of an element gives the sort that its note names. Unless the quantity names an element, that atom can be of another element from one member to the next, as the one that binds comes first. Outside metals each face has its own zero, its vacuum level, so a change of binding energy between faces includes that of their potentials, and spectra wouldn't show it as it stands. Members can differ in their site and coverage, and their own records have the known errors."], "members": [{"member": "amorphous InGaZnO₄ with 6.9 OH per nm²", "note": "1s of surface O bonded to Ga, and to Ta of the species; its own record has a doubt; its sort is unchecked against measurements", "r²SCAN": 1.68, "HSE06": 1.73, "PBEsol": 1.59}, {"member": "α-cristobalite SiO₂(101) with 4.9 single silanols per nm²", "note": "1s of surface O bonded to Si, and to Ta of the species; its own record has a doubt; its sort is unchecked against measurements", "r²SCAN": -0.26, "HSE06": -0.25, "PBEsol": -0.23}], "agreement": {"margin": 0.1, "all methods": {"on_each_member's_sign": {"agree": 2, "disagree": 0}, "on_each_pair's_order": {"agree": 1, "disagree": 0}}, "HSE06 against r²SCAN": {"on_each_member's_sign": {"agree": 2, "disagree": 0}, "on_each_pair's_order": {"agree": 1, "disagree": 0}, "mean_difference": 0.03, "mean_absolute_difference_as_percent_of_the_mean_size": 3.1, "mean_absolute_difference_in_changes_between_members_as_percent_of_their_mean_size": 2.1}, "PBEsol against r²SCAN": {"on_each_member's_sign": {"agree": 2, "disagree": 0}, "on_each_pair's_order": {"agree": 1, "disagree": 0}, "mean_difference": -0.03, "mean_absolute_difference_as_percent_of_the_mean_size": 6.2, "mean_absolute_difference_in_changes_between_members_as_percent_of_their_mean_size": 6.2}}}]}